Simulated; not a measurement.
{"molecule": "GaMe(SH)", "what": "The cross section and rate for the ionisation of methyl(sulfanyl)gallium by electrons, with its polarisability, in the gas", "formula": "CH4GaS", "ligands": {"Me": "methyl", "SH": "sulfanyl"}, "about": "Each species is calculated as one molecule in vacuum, in its lowest form found. Molecules are chosen to fill series, and some have never been made.", "series": ["The ions of MMe(SH), in the gas", "The ions of GaMeX, in the gas", "The ions of GaMeₙ(SH), in the gas", "The ions of GaMe₂₋ₙ(SH)ₙ, in the gas"], "method": {"structure": "The lowest form found of the neutral, a doublet, from starts that the learned potential OrbMol-v2 proposed. It was relaxed in ωB97X-D3(BJ), in PySCF.", "cross_section": "The binary-encounter-Bethe (BEB) model of Kim and Rudd (Phys. Rev. A 50, 3954), a formula with no fitted constant, on the binding and kinetic energies of Hartree–Fock orbitals from PySCF 2.15.1. Those are in def2-TZVP. The level with the largest share (98%) of the orbital that ωB97X-D3(BJ)'s ion lacks is moved to ωB97M-V's vertical ionisation energy, as is any that lies above that, and the others keep Hartree–Fock's energies, which are often too deep. The rates depend strongly on those levels, so they're rougher than the peak. It's the total over all the ions that a collision gives, but leaves out excitation followed by autoionisation. Orbitals of like energies are listed together. Atoms beyond Ne have that basis uncontracted, and SBKJC core potentials, after Huo and Kim (Chem. Phys. Lett. 319, 576). Ionisation from those cores is left out.", "on_G₀W₀'s_levels": "The same sum, on ωB97X-D3(BJ)'s orbitals in that basis, with their binding energies from PySCF's G₀W₀ (density-fitted, by analytic continuation), and with no level moved. Each estimates a band of the photoelectron spectrum, without spin–orbit coupling, though beyond about 20 eV a real band often breaks up into satellites. Levels that DFT puts deeper than 40 eV only keep DFT's energies, and are marked so. A level's make-up is Löwdin's, in the free atoms' orbitals. Each spin has levels of its own, which only roughly stand for the ion's multiplets.", "dipole_and_polarisability": "ωB97M-V without its VV10 term, in PySCF, with all electrons in x2c-TZVPPall and diffuse functions. The polarisability is the electronic part alone, from the dipole in small static fields."}, "checks_against_measurements": ["On 13 measured peak cross sections of main-group molecules (etchants, CO2 and halides of Si, Ga, Ge and Sn), BEB on Hartree–Fock's levels is off by a mean of 1.54 Å² (20.6%), and it misses the limits that were set beforehand (20% in values, 50% in their differences, and 85% of those with the right sign). Its mean signed error is -9.8%, and its largest is 3.71 Å². Its differences between related molecules are 38% off, and 10 of the 11 that are clearly not zero have the right sign. On those 13, BEB on G₀W₀'s levels is off by 22.7%, and misses the limits too. On 7 more (alcohols, oxides of nitrogen and C2H2), which are too few to judge, the two are off by 12.5% and 20.6%, or 16.1% and 19.5% with a rough value for SiMe4.", "The rates, and the cross sections away from the peak, aren't checked.", "On 240 measured photoelectron bands up to 20 eV, of 50 small closed-shell molecules with no metal (matched in order), G₀W₀ is off by a mean of 0.24 eV (1.6%) and at most 1.0 eV, which passes the limit of 3% that was set beforehand. On 58 measured first bands of closed shells, many with heavy atoms, G₀W₀ is off by a mean of 0.15 eV (1.3%) and at most 0.5 eV, which passes the limit of 3% that was set beforehand. Radicals' aren't checked.", "On 16 measured polarisabilities (of hydrides, halides, three metallocenes and OsO4), ωB97M-V is off by a mean of 0.31 Å³ (3.6%), which passes the limit of 6% that was set beforehand, as do its trends. It had no case like this one, so this counts as unchecked."], "vertical_ionisation_energy_eV": {"ωB97M-V": 7.64, "PBE0-D3(BJ)": 7.65, "r²SCAN-D4": 7.72, "B2GP-PLYP-D3(BJ)": 7.59, "CCSD(T)": 7.62}, "Hartree–Fock_orbitals_[binding_eV,kinetic_eV,electrons]": [[8.1, 22.5, 1, "moved to the ionisation energy"], [10.1, 18.1, 2], [10.5, 26.9, 1], [11.4, 27.8, 1], [13.0, 21.6, 1], [13.9, 20.3, 1], [14.8, 23.4, 1], [15.2, 25.8, 3], [15.5, 22.3, 2], [25.2, 32.7, 2], [25.5, 19.9, 1], [25.8, 23.0, 1], [32.1, 350.1, 10], [123.3, 166.8, 6], [179.3, 88.6, 2], [305.2, 435.9, 2]], "BEB_cross_section_Å²": {"8 eV": 0.0553, "10 eV": 0.374, "12 eV": 1.12, "15 eV": 2.4, "20 eV": 4.89, "30 eV": 7.89, "50 eV": 10.1, "70 eV": 10.3, "100 eV": 9.78, "200 eV": 7.59, "500 eV": 4.51, "1000 eV": 2.78}, "its_peak": {"eV": 65, "Å²": 10.3}, "BEB_rate_coefficient_for_Maxwellian_electrons_m³_per_s": {"kT = 2 eV": {"value": 5.9e-16, "with_the_methods'_highest_and_lowest_ionisation_energies": [5.7e-16, 6.1e-16]}, "kT = 3 eV": {"value": 3.6e-15, "with_the_methods'_highest_and_lowest_ionisation_energies": [3.6e-15, 3.7e-15]}, "kT = 5 eV": {"value": 1.9e-14, "with_the_methods'_highest_and_lowest_ionisation_energies": [1.9e-14, 1.9e-14]}, "kT = 10 eV": {"value": 8.4e-14, "with_the_methods'_highest_and_lowest_ionisation_energies": [8.4e-14, 8.4e-14]}}, "on_G₀W₀'s_levels": {"G₀W₀_levels_[binding_eV,kinetic_eV,electrons,make-up]": [[7.7, 24.9, 1, "39% Ga 4p, 26% Ga 4s"], [9.8, 18.8, 2, "92% S 3p"], [10.2, 28.6, 1, "46% S 3p, 32% C 2p"], [10.8, 29.8, 1, "45% S 3p, 35% C 2p"], [12.6, 22.1, 1, "44% S 3p"], [13.1, 21.1, 1, "48% S 3p"], [14.2, 26.8, 3, "54% C 2p, 35% H 1s"], [14.4, 27.0, 1, "58% C 2p, 37% H 1s"], [14.6, 22.0, 2, "32% S 3p, 22% Ga 4s"], [22.1, 35.2, 2, "57% S 3s"], [22.2, 46.9, 2, "44% C 2s, 35% H 1s"], [26.2, 346.2, 10, "98% Ga 3d"], [105.3, 165.7, 6, "100% Ga 3p", "DFT's"], [156.2, 87.9, 2, "99% Ga 3s", "DFT's"], [279.4, 435.5, 2, "99% C 1s", "DFT's"]], "BEB_cross_section_Å²": {"8 eV": 0.0352, "10 eV": 0.365, "12 eV": 1.2, "15 eV": 2.67, "20 eV": 5.32, "30 eV": 8.58, "50 eV": 10.9, "70 eV": 11.1, "100 eV": 10.5, "200 eV": 8.22, "500 eV": 4.91, "1000 eV": 3.05}, "its_peak": {"eV": 64, "Å²": 11.1}, "BEB_rate_coefficient_for_Maxwellian_electrons_m³_per_s": {"kT = 2 eV": 6.2e-16, "kT = 3 eV": 3.9e-15, "kT = 5 eV": 2.1e-14, "kT = 10 eV": 9.1e-14}, "agreement": "Its first level, at 7.74 eV, is 1% above ωB97M-V's vertical ionisation energy. Its peak is 8% above that on Hartree–Fock's levels, and its rate at kT = 3 eV is 7% above theirs."}, "in_ωB97M-V": {"dipole_moment_D": 1.57, "mean_polarisability_Å³": 10.9}, "atoms_in_ωB97X-D3(BJ)_Å": "Ga 0.000 0.000 0.000; C -0.363 -1.382 1.384; H -1.411 -1.304 1.683; H 0.265 -1.174 2.254; H -0.164 -2.391 1.025; S -0.330 2.102 0.648; H 0.010 2.651 -0.524", "run_times": ["ωB97X-D3(BJ) relaxations of a neutral species, with its vibrations, and its single points in four functionals and with spin–orbit coupling, and its ions at that structure, its Hartree–Fock orbitals and its dipole in small fields, in PySCF (7 atoms): 344 s on 4 vCPUs (AMD EPYC).", "ωB97X-D3(BJ) single points of a neutral and its cation, with the neutral's Hartree–Fock orbitals and G0W0 levels, in PySCF (7 atoms): 69 s on 4 vCPUs (AMD EPYC)."]}